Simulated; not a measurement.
{"title": "The residual resistivity of W (bcc) with Mg on sites of W, 3.0 for each 100 of all its sites", "composition, at.%": {"W": 97.0, "Mg": 3.0}, "the perfect crystal": "W (bcc), Im-3m (229)", "series": ["The residual resistivity of W (bcc) with Mg on sites of W", "The residual resistivity of W (bcc) with defects, about 3 for each 100 of all the crystal's sites", "The residual resistivity of metals with Mg on sites of the host, about 3 for each 100 of all the crystal's sites"], "method": "The Kubo–Greenwood formula, summed by our own script on the levels and velocities of plane-wave PAW DFT in VASP 6.6.1, in r²SCAN, PBEsol and LDA, all on structures that PBEsol relaxed at 400 eV on 2×2×2 k-points. Each method has one self-consistent run on each cell, on 8 other inequivalent k-points, at 400 eV, with a Gaussian smearing of 0.1 eV and the PBE PAW datasets Mg and W. The runs have no spin, and no moments were tried. A periodic cell conducts perfectly by itself, so each one's conductivity, as a mean over directions, was summed with an added scattering rate η of 0.1 to 0.5 eV (a Lorentzian's half width), and fitted to 1/(ρ + aη) + cη. The result is the cells' mean ρ, and the extrapolation is our own. The atoms are at rest, so it leaves out phonons, as well as grain boundaries, surfaces, spin–orbit coupling and localisation beyond the cell.", "structures found by": "Three supercells of different shapes each had 200 W sites. In each, 6 random W atoms were replaced by Mg. Each cell was shaken and relaxed on the learned potential PET-MAD, and PBEsol then relaxed its atoms and its cell. The disorder is frozen in, and wasn't annealed. We didn't calculate whether the crystal would hold so much, or would hold it in this form, so a real film may instead have other defects, clusters or a second phase.", "our tests": "We compared about 680 of our results with about 3 defects for each 100 sites, in PBEsol, with the dilute limit by another method and program, which they needn't match exactly. In hosts with ample carriers, about 530 defects with no spin gave a median of 0.99 times that limit, with four fifths between 0.78 and 1.22 times, and all between 0.3 and 2.5. Another 70 weak scatterers, whose limit is under 5 µΩ·cm, gave 0.8 to 2.3 times, and 34 that were run with spin 0.2 to 1.9. In semimetals and other hosts with few carriers, 46 gave 0.1 to 3.3 times. That leaves out the cases that we call unresolved and ten whose guests lay in another place, and no larger amount was compared. The functionals share these errors, so their spread is no bound on them.", "lab check": "This method narrowly passed its lab check on crystals. r²SCAN (or PBEsol, for three with moments) was off by a factor of 1.32 on average, where our limit for passing is 1.35, against the measured residual resistivities of 21 crystals with 2 to 26% of vacancies or solutes. It gave 0.6 to 1.3 times the measured value, but 3.5 times for one nitride whose perfect crystal is unstable. It put in the right order all ten pairs that differ only in amount, and whose measured values differ by over 20%. None had interstitials or exchanged atoms, and none was of NiAl, TiN, Ru, Mo, Rh or Ir.", "doubts": ["Spin–orbit coupling, which these values lack, raised the resistivity of a lone defect of their sort by 50% in our other runs.", "Some of these results are doubtful; see the notes after them."], "results": {"r²SCAN": {"the residual resistivity, in µΩ·cm": 22.9, "the same from each cell alone, µΩ·cm": [21.9, 24.5, 22.3], "the same from η of 0.2 to 0.6 eV, µΩ·cm": 27.6, "the same for the perfect crystal, which should give zero, µΩ·cm": 0.1, "states at the Fermi level, per eV and atom": 0.39, "the perfect crystal's states there": 0.4}, "PBEsol": {"the residual resistivity, in µΩ·cm": 20.2, "the same from each cell alone, µΩ·cm": [19.4, 20.2, 20.9], "the same from η of 0.2 to 0.6 eV, µΩ·cm": 24.0, "the same for the perfect crystal, which should give zero, µΩ·cm": 0.1, "states at the Fermi level, per eV and atom": 0.43, "the perfect crystal's states there": 0.44}, "LDA": {"the residual resistivity, in µΩ·cm": 19.3, "the same from each cell alone, µΩ·cm": [19.1, 17.3, 21.6], "the same from η of 0.2 to 0.6 eV, µΩ·cm": 22.8, "the same for the perfect crystal, which should give zero, µΩ·cm": 0.1, "states at the Fermi level, per eV and atom": 0.43, "the perfect crystal's states there": 0.45}}, "the methods' range, as % of their mean": 17, "the resistivity over the number of defects for each 100 of all the sites, µΩ·cm": {"r²SCAN": 7.6, "PBEsol": 6.7, "LDA": 6.4}, "each element's rough share of the states at the Fermi level within the atoms' spheres, in r²SCAN, %": {"W": 100, "Mg": 0}, "the relaxed cells, in PBEsol": {"density, g/cm³": 19.1, "the perfect crystal's density, g/cm³": 19.7, "swelling over the perfect crystal with as many sites, % by volume (unsure by 0.5 points or more)": 0.1, "the largest principal strain of any cell against the perfect crystal, at equal volumes, % (unsure by up to 2 points)": 0.1, "rms move of the atoms from their sites, Å": 0.02, "shortest and typical distance from an atom of the first element to the nearest of the second, Å": {"Mg–Mg": [2.7, 5.35], "Mg–W": [2.74, 2.75], "W–W": [2.64, 2.7]}}, "the first cell": {"vectors, Å": [[-3.143, -6.29, -12.58], [3.145, -12.576, 6.288], [-14.151, -1.571, 4.718]], "atoms, Å": [["Mg", -7.86, -11.01, -4.72], ["Mg", -9.43, -15.72, 0.0], ["Mg", -4.72, -11.0, 1.57], ["Mg", -12.57, -6.28, 3.14], ["Mg", -9.43, -3.14, 3.14], ["Mg", -7.87, -1.58, 1.58], ["W", -9.47, -18.86, -3.12], ["W", -7.86, -17.32, -4.73], ["W", -6.29, -15.73, -6.28], ["W", -6.27, -18.85, -3.12], ["W", -4.72, -17.29, -4.72], ["W", -3.15, -15.72, -6.29], ["W", -1.58, -14.15, -7.86], ["W", -1.57, -17.3, -4.72], ["W", -14.15, -14.14, -4.71], ["W", -12.58, -12.58, -6.28], ["W", -14.16, -17.29, -1.57], ["W", -12.58, -15.72, -3.15], ["W", -11.01, -14.15, -4.73], ["W", -9.45, -12.6, -6.32], ["W", -7.85, -11.0, -7.84], ["W", -6.28, -9.43, -9.44], ["W", -4.72, -7.87, -11.01], ["W", -12.58, -18.87, 0.0], ["W", -11.03, -17.3, -1.6], ["W", -9.43, -15.72, -3.12], ["W", -7.86, -14.13, -4.72], ["W", -6.26, -12.6, -6.31], ["W", -4.71, -11.01, -7.87], ["W", -3.14, -9.44, -9.43], ["W", -7.84, -17.3, -1.6], ["W", -6.29, -15.72, -3.15], ["W", -4.71, -14.15, -4.72], ["W", -3.13, -12.58, -6.29], ["W", -1.57, -11.0, -7.87], ["W", -4.71, -17.29, -1.57], ["W", -3.15, -15.72, -3.14], ["W", -1.57, -14.15, -4.71], ["W", -0.01, -15.72, -3.15], ["W", -15.72, -9.43, -6.28], ["W", -14.17, -7.84, -7.84], ["W", -14.15, -11.0, -4.71], ["W", -12.58, -9.43, -6.32], ["W", -10.97, -7.84, -7.85], ["W", -14.15, -14.15, -1.57], ["W", -12.58, -12.58, -3.14], ["W", -10.98, -11.01, -4.71], ["W", -9.46, -9.41, -6.3], ["W", -7.85, -7.86, -7.86], ["W", -6.28, -6.29, -9.43], ["W", -12.55, -15.72, 0.0], ["W", -11.03, -14.12, -1.6], ["W", -9.45, -12.6, -3.13], ["W", -6.26, -9.41, -6.32], ["W", -4.72, -7.86, -7.86], ["W", -3.14, -6.29, -9.44], ["W", -11.03, -17.32, 1.59], ["W", -7.84, -14.12, -1.59], ["W", -6.26, -12.6, -3.13], ["W", -4.75, -11.0, -4.71], ["W", -3.14, -9.44, -6.29], ["W", -1.57, -7.86, -7.86], ["W", -7.84, -17.32, 1.59], ["W", -6.31, -15.73, 0.0], ["W", -4.71, -14.15, -1.58], ["W", -3.14, -12.57, -3.15], ["W", -1.58, -11.0, -4.72], ["W", -3.15, -15.73, 0.0], ["W", -1.57, -14.15, -1.57], ["W", -0.01, -12.58, -3.15], ["W", 0.0, -15.72, 0.0], ["W", -14.15, -7.87, -4.72], ["W", -12.58, -6.26, -6.28], ["W", -14.15, -11.01, -1.57], ["W", -12.58, -9.44, -3.16], ["W", -11.01, -7.87, -4.72], ["W", -9.43, -6.29, -6.28], ["W", -12.58, -12.57, 0.0], ["W", -11.01, -10.99, -1.57], ["W", -9.45, -9.41, -3.12], ["W", -7.86, -7.89, -4.72], ["W", -6.29, -6.28, -6.29], ["W", -4.71, -4.72, -7.86], ["W", -12.58, -15.72, 3.15], ["W", -11.03, -14.13, 1.59], ["W", -9.44, -12.6, 0.01], ["W", -7.86, -11.0, -1.61], ["W", -6.26, -9.42, -3.13], ["W", -4.71, -7.86, -4.72], ["W", -3.14, -6.29, -6.29], ["W", -9.43, -15.72, 3.11], ["W", -7.84, -14.13, 1.59], ["W", -6.31, -12.59, -0.02], ["W", -4.71, -11.01, -1.54], ["W", -3.13, -9.43, -3.15], ["W", -1.57, -7.86, -4.71], ["W", -6.28, -15.72, 3.14], ["W", -4.71, -14.12, 1.57], ["W", -3.12, -12.6, -0.03], ["W", -1.56, -11.01, -1.58], ["W", -14.14, -11.01, 1.57], ["W", -1.57, -14.15, 1.57], ["W", 0.01, -12.58, 0.0], ["W", 1.57, -14.15, 1.58], ["W", -15.72, -6.29, -3.15], ["W", -14.15, -7.86, -1.58], ["W", -12.58, -6.3, -3.13], ["W", -12.58, -9.43, 0.0], ["W", -11.0, -7.85, -1.58], ["W", -9.43, -6.28, -3.15], ["W", -7.85, -4.71, -4.72], ["W", -12.58, -12.57, 3.14], ["W", -11.0, -11.01, 1.57], ["W", -9.44, -9.44, 0.01], ["W", -7.86, -7.86, -1.57], ["W", -6.29, -6.28, -3.14], ["W", -4.71, -4.71, -4.72], ["W", -11.0, -14.15, 4.72], ["W", -9.44, -12.57, 3.15], ["W", -7.84, -11.0, 1.57], ["W", -6.31, -9.41, -0.02], ["W", -4.72, -7.86, -1.58], ["W", -3.15, -6.29, -3.14], ["W", -1.57, -4.72, -4.73], ["W", -9.45, -15.72, 6.28], ["W", -7.86, -14.15, 4.71], ["W", -6.31, -12.6, 3.16], ["W", -3.12, -9.41, -0.03], ["W", -1.58, -7.87, -1.57], ["W", -4.72, -14.15, 4.74], ["W", -3.13, -12.6, 3.16], ["W", -1.6, -11.0, 1.58], ["W", 0.01, -9.44, 0.0], ["W", -1.57, -14.15, 4.71], ["W", 0.0, -12.58, 3.14], ["W", 1.57, -11.01, 1.57], ["W", -14.15, -4.72, -1.57], ["W", -14.17, -7.88, 1.55], ["W", -12.58, -6.28, 0.03], ["W", -11.01, -4.71, -1.58], ["W", -12.58, -9.41, 3.15], ["W", -10.98, -7.89, 1.55], ["W", -9.43, -6.31, -0.01], ["W", -7.86, -4.72, -1.59], ["W", -6.29, -3.15, -3.15], ["W", -11.01, -11.01, 4.71], ["W", -9.44, -9.43, 3.14], ["W", -7.86, -7.86, 1.58], ["W", -6.29, -6.29, 0.0], ["W", -4.72, -4.72, -1.57], ["W", -3.16, -3.15, -3.14], ["W", -11.01, -14.14, 7.86], ["W", -9.44, -12.57, 6.29], ["W", -7.87, -11.0, 4.72], ["W", -6.31, -9.41, 3.17], ["W", -4.71, -7.89, 1.57], ["W", -3.15, -6.28, 0.0], ["W", -1.54, -4.72, -1.57], ["W", -7.88, -14.11, 7.83], ["W", -6.31, -12.56, 6.27], ["W", -4.72, -11.0, 4.68], ["W", -3.12, -9.41, 3.17], ["W", -1.57, -7.86, 1.57], ["W", -0.02, -6.31, 0.02], ["W", -3.13, -12.56, 6.28], ["W", -1.57, -11.0, 4.72], ["W", 0.01, -9.43, 3.14], ["W", 0.0, -12.58, 6.29], ["W", 1.57, -11.0, 4.71], ["W", -14.18, -4.69, 1.55], ["W", -11.0, -4.71, 1.53], ["W", -9.47, -3.18, -0.01], ["W", -12.58, -9.43, 6.29], ["W", -10.98, -7.89, 4.74], ["W", -9.46, -6.26, 3.14], ["W", -7.82, -4.73, 1.54], ["W", -6.27, -3.16, -0.02], ["W", -11.0, -11.0, 7.86], ["W", -9.43, -9.43, 6.29], ["W", -7.85, -7.87, 4.71], ["W", -6.29, -6.29, 3.13], ["W", -4.7, -4.73, 1.58], ["W", -3.15, -3.14, 0.0], ["W", -1.57, -1.57, -1.57], ["W", -9.45, -12.58, 9.44], ["W", -7.86, -10.99, 7.86], ["W", -6.29, -9.43, 6.31], ["W", -4.72, -7.86, 4.72], ["W", -3.15, -6.28, 3.14], ["W", -1.57, -4.72, 1.57], ["W", -0.03, -3.12, 0.02], ["W", -1.57, -7.86, 4.71], ["W", 0.0, -6.29, 3.15], ["W", -12.55, -3.17, 3.15], ["W", -12.58, -6.29, 6.26], ["W", -11.0, -4.71, 4.76], ["W", -7.84, -4.74, 4.74], ["W", -6.27, -3.18, 3.17], ["W", -4.74, -1.57, 1.57], ["W", 3.14, -12.57, 6.28]]}, "notes_on_the_results": {"doubts": ["In r²SCAN a higher range of η moves the value by over 20%."]}, "run_times": ["relaxations with the learned potential PET-MAD, and not DFT, 4 runs (200 atoms): 24 to 35 s each on 4 vCPUs (AMD EPYC, Intel Xeon).", "PBEsol relaxation, in VASP, 4 runs (200 atoms): 775 to 1,529 s each on 32 vCPUs (AMD EPYC, Intel Xeon).", "r²SCAN single point with optical matrix elements, in VASP, 6 runs (200 atoms): 2,029 to 2,568 s each on 32 vCPUs (AMD EPYC, Intel Xeon).", "PBEsol single point with optical matrix elements, in VASP, 6 runs (200 atoms): 1,462 to 2,048 s each on 32 vCPUs (AMD EPYC, Intel Xeon).", "LDA single point with optical matrix elements, in VASP, 6 runs (200 atoms): 1,051 to 2,233 s each on 32 vCPUs (AMD EPYC, Intel Xeon)."]}